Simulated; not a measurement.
{"formula": "ZnMn2O4", "space_group": "I4_1/amd", "property": "the optical frequencies, with the atoms that move in each", "method": {"name": "lattice dynamics at Γ, starting from the crystal as relaxed in vdW-DF3-opt2", "program": "VASP 6.6.1", "run_in": "vdW-DF3-opt2", "as_run": ["VASP calculated the vibrations at Γ from displacements in vdW-DF3-opt2, for the relaxed crystal, in its magnetic order and averaged over that order's domains."], "in_general": "The harmonic frequencies at the zone centre of the primitive cell are calculated in the ground state's own method and magnetic order, for a metal or an insulator. They leave out the longitudinal shift, anharmonicity and the rest of the zone, so they can't show that a crystal is stable. Against 15 or more crystals' measurements, r²SCAN's and HSE06's highest frequency was typically 2 or 3% off, more if soft. Our DFT code gives the force constants, or VASP the forces on displaced atoms, from which our own scripts take them. The scripts impose the crystal's symmetry and the acoustic sum rule, and find the modes."}, "notes": ["VASP calculated the vibrations at Γ from displacements in vdW-DF3-opt2, for the relaxed crystal, in its magnetic order and averaged over that order's domains."], "values": {"lowest_optical_vibration_at_Γ_in_cm⁻¹": 120, "highest_vibration_at_Γ_without_the_longitudinal_shift_in_cm⁻¹": 649}, "structure": {"origin_choice": 2, "cell": {"a": 5.705, "c": 9.253}, "sites": [["Zn", "4a", 0, 0.75, 0.125], ["Mn", "8d", 0, 0, 0.5], ["O", "16h", 0, 0.0247, 0.2549]], "relaxed_in": "vdW-DF3-opt2", "starting_structure": "a measured one from the Crystallography Open Database"}, "notes_on_the_results": {"notes": ["Optical vibrations at Γ in cm⁻¹, each with the element that has the largest share of its kinetic energy: 120 (×2, 68% Mn), 147 (×2, 68% Mn), 158 (82% Zn), 158 (52% Zn), 162 (×2, 89% Zn), 189 (98% Mn), 213 (83% Mn), 231 (×2, 46% O), 258 (90% Mn), 258 (70% O), 275 (×2, 92% O), 284 (100% O), 330 (83% O), 344 (×2, 64% O), 344 (57% Mn), 349 (62% Mn), 380 (100% O), 396 (100% O), 416 (69% O), 453 (83% O), 478 (×2, 96% O), 486 (×2, 67% O), 506 (90% O), 560 (×2, 100% O), 584 (79% O), 591 (×2, 73% O), 607 (98% O), 641 (86% O), 649 (100% O). In a polar crystal these are the transverse frequencies.", "Each element's frequency in cm⁻¹, if one of its atoms moved in every primitive cell, all in step, with the other atoms held, as a root mean square over sites and directions: Zn 195, Mn 293 and O 446. The root mean square of all the frequencies at Γ, with the three acoustic ones as zero, is 379 cm⁻¹."]}, "run_times": {"this_calculation": ["VASP, vdW-DF3-opt2 forces in one displaced cell for Γ phonons, 11 runs (14 atoms, 144 k-points, spin-polarised): 3.9 to 9.2 min each on 16 vCPUs, summing to 73 min."]}}